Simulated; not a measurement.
{"formula": "Ca2Ag2Au15", "space_group": "R-3m", "property": "electric field gradients and quadrupole couplings", "method": {"name": "r²SCAN", "program": "dft", "known_error": "These runs use's own PAW data, which differ from the ground state's."}, "notes": ["The gradients are for atoms at rest. Vzz is the tensor's principal value of largest size. A coupling is the size of eQVzz/h, for the isotope's tabulated quadrupole moment Q (Stone, IAEA, INDC(NDS)-0833, 2021). A site's number counts its element's sites in the structure's order.", "Spin–orbit coupling is left out, which can move the gradients at and beside Au. In our tests it moved some heavy elements' by next to nothing, and Bi's in Bi₂Se₃ by over half."], "caution": "Some of these results are doubtful; see the notes after them.", "structure": {"cell": {"a": 9.545, "c": 14.143}, "sites": [["Ca", "6c", 0, 0, 0.3445], ["Ag", "6c", 0, 0, 0.0979], ["Au", "9d", 0.5, 0, 0.5], ["Au", "18f", 0.3079, 0, 0], ["Au", "18h", 0.1643, 0.8357, 0.4859]], "relaxed_in": "r²SCAN", "starting_structure": "a calculated one from the Alexandria database"}, "values": {"sites": {"Ca": {"Vzz_1e21_V_per_m2": 1.55, "asymmetry": 0.0, "isotope": "43Ca", "quadrupole_coupling_size_MHz": 1.53, "highest_NQR_line_MHz": 0.328}, "Ag": {"Vzz_1e21_V_per_m2": 4.62, "asymmetry": 0.0}, "Au1": {"Vzz_1e21_V_per_m2": 17.3, "asymmetry": 0.78, "Vzz_axis": "at 61° to its shortest bond (to Au)", "isotope": "197Au", "quadrupole_coupling_size_MHz": 229, "highest_NQR_line_MHz": 126}, "Au2": {"Vzz_1e21_V_per_m2": -19.0, "asymmetry": 0.01, "Vzz_axis": "at 22° to its shortest bond (to Au)", "isotope": "197Au", "quadrupole_coupling_size_MHz": 251, "highest_NQR_line_MHz": 126}, "Au3": {"Vzz_1e21_V_per_m2": -23.1, "asymmetry": 0.51, "Vzz_axis": "at right angles to c", "isotope": "197Au", "quadrupole_coupling_size_MHz": 305, "highest_NQR_line_MHz": 159}}}, "ground_state": {"method": "r²SCAN", "program": "dft", "energy_above_hull_meV_per_atom": 27, "magnetic_order": "none"}, "notes_on_the_results": {"notes": ["By Löwdin's projections in the DFT code, Au1's d orbitals hold 9.74 electrons, and dxy + dx²−y² − (dxz + dyz)/2 − dz² is −0.03, with z along the axis of Vzz; Au2's d orbitals hold 9.77 electrons, and dxy + dx²−y² − (dxz + dyz)/2 − dz² is +0.03, with z along the axis of Vzz; Au3's d orbitals hold 9.75 electrons, and dxy + dx²−y² − (dxz + dyz)/2 − dz² is +0.04, with z along the axis of Vzz. These counts move charge from anions to cations, so they compare only between sites with like neighbours, and to about 0.03 electron. A positive imbalance makes Vzz more positive, but uneven p orbitals, which aren't counted, often outweigh it.", "The gradient at Au1, Au2 and Au3 is less sure than the known error says. Those of linear gold(I) were 11 to 38% too small, and those of square-planar gold(III) up to 1.9 mm/s off, most of all where the measured one is near zero.", "At Ca and Ag, a coarser mesh of k-points may change the gradient by up to a quarter, or by 0.04 × 10²¹ V/m² where it is small."]}, "run_times": {"this_property": ["r²SCAN single point with electric field gradients (19 atoms, 9×9×9 k-mesh): 92 s on 16 vCPUs (Intel Xeon).", "r²SCAN single point with electric field gradients on a coarser k-mesh as a check (19 atoms, 7×7×7 k-mesh): 2.6 min on 4 vCPUs (Intel Xeon).", "r²SCAN single point (19 atoms, 256 k-points): 32 s on 16 vCPUs (Intel Xeon).", "Together these used 43 vCPU-minutes."]}}